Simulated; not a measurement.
{"property": "formation energy and charge levels of a defect in a 2D semiconductor or insulator", "host": "monolayer MoS₂ (2H)", "formula": "MoS2", "defect": "Hf on a site of Mo", "symbol": "Hf_Mo", "series": ["Atoms on a site of Mo, in monolayer MoS₂, with what is put in changing", "Monolayers with Hf on the site of a cation, with the host changing", "Hf_Mo in monolayer MoS₂, with the biaxial strain changing"], "method": "Plane-wave PAW DFT in our DFT code, on a free-standing monolayer that repeats only in its plane, with no symmetry and no vibrations. r²SCAN+rVV10 made 60 rough relaxations in a cell of 48 sites at one k-point, from different sites, remade bonds, random moves and net spins, and from the lowest neutral shapes among 120 relaxations in the learned potential PET-MAD and in another. r²SCAN+rVV10 relaxed the lowest few at each charge in the main cell of 108 sites at Γ, and HSE06, which has no dispersion here, relaxed the lowest few of those, and each charge's shape at the next. r²SCAN+rVV10 also tried HSE06's lowest. rev-vdW-DF2 relaxed only r²SCAN+rVV10's lowest, or failing that HSE06's. Each of these three functionals has its own lattice, which is held. Forces were brought under 0.025 eV/Å. The charges from −2 to +2 were tried. The screened hybrid is a single point on HSE06's structure. It is r²SCAN with a share of exact exchange that follows the sheet's calculated screening, from 6% at short range to 100% at long range. Spin–orbit coupling is only in the values that name it, which are single points with any moment along the normal. Each listed charge's lowest state in the main cell was tested by our DFT code's search for lower electronic states. A charged cell is corrected to a lone defect by our own form of the dielectric-slab correction (after Komsa and others, Phys. Rev. X 4, 031044), with r²SCAN+rVV10's static polarisabilities and the far atoms' potentials. The large cell has 243 sites.", "lab_check_and_known_error": "This kind missed its lab check for levels, sites and ionisation energies, and passed it for the type of doping. The levels were measured by tunnelling in Mo and W dichalcogenides on substrates, while these sheets are free, and are themselves uncertain by 0.1 to 0.35 eV. With spin–orbit shifts added, HSE06's one-electron levels missed 21 measured depths by 0.30 eV on average (14% of the gap, against a mark of 10%), mostly by being shallower, and ordered 87% of clearly different pairs rightly. Its charge transition levels missed 12 by 0.29 eV (15%), the screened hybrid's by 0.27 (14%), and both ordered only 55% rightly. HSE06 had the measured type of doping in 24 of 26 cases, and the site, shape or spin in 10 of 14, some of them measured on thicker crystals, and two hosts' ionisation energies missed by 3% on average. Before doubtful measurements were set aside those were 25 of 29, 10 of 15 and, for three hosts, 6%. No formation energy was checked against a measurement. In r²SCAN+rVV10, and mostly in Mo and W dichalcogenides, a cell about twice as large moved formation energies and levels by 0.02 eV on average (under 1% of the mean energy or gap), though a shallow carrier's can move by 0.2. In that functional VASP repeated 49 formation energies to 0.02 eV on average (0.7% of their mean size), and 99 levels to under 0.01 eV (0.3% of the gap). In 59 cases from across this kind, a search with three times the starts found an HSE06 state that was over 0.1 eV lower (4% of a typical gap) at 10 of 195 charges, by up to 0.85 eV, though at none in a Mo or W dichalcogenide.", "definitions": "A defect counts as named while its guests stay near their sites and no other atom leaves its own by most of a bond. Other defects of the same atoms, such as swaps, weren't searched in full. Charge transition levels are thermodynamic, between the lowest shapes and spins found at each charge, and include the weakly screened energy of charging a sheet in vacuum. Of the band gaps, only the screened hybrid's and G₀W₀'s have that energy too, so a level just beyond another method's edge (a negative depth) can be inside a free sheet's gap. The screened hybrid's depths can be a few tenths of an eV too large, as its gap is mostly wider than G₀W₀'s and lacks spin–orbit coupling. A substrate or a dielectric would narrow the gap, and make donors and acceptors shallower. A carrier spreads over the cell if its mean weight on the outer half of the atoms is over 60% of that on all. A charge that is only such a carrier isn't counted, and a method that doesn't hold a charge has no value for its levels. A defect that is positive at mid-gap acts as a donor, and one that is negative as an acceptor, while a neutral one may still be a deep trap. There two charges are given where a level lies within 0.1 eV, and a neutral defect's spread carrier counts as given up. The screening length is 2π times the in-plane polarisability. One-electron levels are Kohn–Sham eigenvalues above that method's valence band, aligned by the far atoms with no charge correction. They're among the ten bands on either side of the last filled one, less those that spread over the cell. Without spin or spin–orbit coupling each holds two electrons. HSE06's solid reservoirs have r²SCAN+rVV10's cells, which are scaled to its own minimum unless they hold layers, chains or molecules. In a limit that is rich in one of the host's elements, the monolayer sets the other's, and no further compound is considered. A method in which the monolayer is unstable against its elements has no such limits. Heights count from the bent sheet, and nearest atoms are in Å from the defect's middle, with z along the normal. Moments are Hirshfeld's. A small v is a vacancy.", "notes": ["Hf_Mo(+1) has another spin within 0.05 eV in HSE06, so its spin is undecided.", "Hf_Mo(+1) has opposed moments in HSE06, which favours them, so it may be a broken-symmetry stand-in for the true spin state. Its largest moment is 0.3 μB there, and 0.3 in r²SCAN+rVV10.", "Hf_Mo(0) has another spin within 0.05 eV in HSE06, so its spin is undecided.", "Hf_Mo(0) has opposed moments in HSE06, which favours them, so it may be a broken-symmetry stand-in for the true spin state. Its largest moment is 0.4 μB there, and 0.2 in r²SCAN+rVV10.", "In HSE06 the level to the charge +2 lies well inside the valence band, and isn't listed."], "host_values": {"lattice_constants_Å": {"HSE06": [3.15], "r²SCAN+rVV10": [3.172], "rev-vdW-DF2": [3.17]}, "bonds_in_HSE06_Å": {"Mo–S": [2.39]}, "band_gap_eV": {"HSE06": 2.22, "screened hybrid": 2.75, "r²SCAN+rVV10": 1.77, "rev-vdW-DF2": 1.73, "r²SCAN+rVV10 with spin–orbit coupling": 1.73, "G₀W₀ from r²SCAN, on HSE06's structure": 2.49}, "valence_band_from_the_vacuum_eV": {"HSE06": -6.38, "screened hybrid": -6.66, "r²SCAN+rVV10": -6.16, "rev-vdW-DF2": -6.16, "r²SCAN+rVV10 with spin–orbit coupling": -6.12}, "static_screening_length_in_r²SCAN+rVV10_Å": 42.2, "formation_energy_eV_per_formula_unit": {"HSE06": -2.92, "r²SCAN+rVV10": -2.78, "rev-vdW-DF2": -2.68}}, "formation_energy_when_neutral_eV": {"from hcp Hf and bcc Mo": {"HSE06": -0.07, "r²SCAN+rVV10": -0.37, "rev-vdW-DF2": -0.13, "r²SCAN+rVV10 in the large cell": -0.4}, "on the two limits": "They are lower bounds, since a guest's own compounds with the host's elements may form first, which can raise them by several eV.", "Mo-rich, with Hf from hcp Hf": {"HSE06": -0.07, "r²SCAN+rVV10": -0.37, "rev-vdW-DF2": -0.13}, "S-rich, with Hf from hcp Hf": {"HSE06": -2.99, "r²SCAN+rVV10": -3.14, "rev-vdW-DF2": -2.8}}, "charge_with_the_Fermi_level_at_mid_gap": {"HSE06": "-1", "screened hybrid": "-1", "r²SCAN+rVV10": "-1", "rev-vdW-DF2": "-1"}, "charges_stable_within_the_gap": {"HSE06": [0, -1, -2], "screened hybrid": [1, 0, -1, -2]}, "charge_transition_levels": [{"transition": "(+1/0)", "from_the_vacuum_eV": {"HSE06": -6.38, "screened hybrid": -6.38, "r²SCAN+rVV10": -6.36, "rev-vdW-DF2": -6.39, "r²SCAN+rVV10 with spin–orbit coupling": -6.34, "r²SCAN+rVV10 in the large cell": -6.39}, "above_the_valence_band_eV": {"HSE06": -0.01, "screened hybrid": 0.28, "r²SCAN+rVV10": -0.2, "rev-vdW-DF2": -0.23, "r²SCAN+rVV10 with spin–orbit coupling": -0.21, "r²SCAN+rVV10 in the large cell": -0.23}, "below_the_conduction_band_eV": {"HSE06": 2.23, "screened hybrid": 2.48, "r²SCAN+rVV10": 1.96, "rev-vdW-DF2": 1.96, "r²SCAN+rVV10 with spin–orbit coupling": 1.94, "r²SCAN+rVV10 in the large cell": 2.0}}, {"transition": "(0/-1)", "from_the_vacuum_eV": {"HSE06": -5.48, "screened hybrid": -5.48, "r²SCAN+rVV10": -5.46, "rev-vdW-DF2": -5.5, "r²SCAN+rVV10 with spin–orbit coupling": -5.46, "r²SCAN+rVV10 in the large cell": -5.46}, "above_the_valence_band_eV": {"HSE06": 0.9, "screened hybrid": 1.18, "r²SCAN+rVV10": 0.7, "rev-vdW-DF2": 0.66, "r²SCAN+rVV10 with spin–orbit coupling": 0.67, "r²SCAN+rVV10 in the large cell": 0.7}, "below_the_conduction_band_eV": {"HSE06": 1.33, "screened hybrid": 1.57, "r²SCAN+rVV10": 1.07, "rev-vdW-DF2": 1.07, "r²SCAN+rVV10 with spin–orbit coupling": 1.06, "r²SCAN+rVV10 in the large cell": 1.06}}, {"transition": "(-1/-2)", "from_the_vacuum_eV": {"HSE06": -4.54, "screened hybrid": -4.53, "r²SCAN+rVV10": -4.47, "rev-vdW-DF2": -4.52, "r²SCAN+rVV10 with spin–orbit coupling": -4.47, "r²SCAN+rVV10 in the large cell": -4.47}, "above_the_valence_band_eV": {"HSE06": 1.83, "screened hybrid": 2.13, "r²SCAN+rVV10": 1.69, "rev-vdW-DF2": 1.64, "r²SCAN+rVV10 with spin–orbit coupling": 1.66, "r²SCAN+rVV10 in the large cell": 1.69}, "below_the_conduction_band_eV": {"HSE06": 0.39, "screened hybrid": 0.62, "r²SCAN+rVV10": 0.08, "rev-vdW-DF2": 0.09, "r²SCAN+rVV10 with spin–orbit coupling": 0.07, "r²SCAN+rVV10 in the large cell": 0.08}}], "agreement_of_the_methods": "HSE06, r²SCAN+rVV10 and rev-vdW-DF2 agree on the sign of the formation energy from the elements, and span 0.30 eV, or 81% of the largest. HSE06, screened hybrid, r²SCAN+rVV10 and rev-vdW-DF2 agree on its charge at mid-gap. From the vacuum, the 4 functionals' (+1/0) levels span 0.03 eV, or 1% of HSE06's gap. From the vacuum, the 4 functionals' (0/-1) levels span 0.04 eV, or 2% of HSE06's gap. From the vacuum, the 4 functionals' (-1/-2) levels span 0.07 eV, or 3% of HSE06's gap.", "states": [{"charge": 1, "method": "HSE06", "net_spin_μB": 1, "structure": "One Hf lies on a site of Mo, with 6 S at 2.50 Å and 6 Mo at 3.24 Å.", "largest_moments_μB": ["Mo 0.35", "Mo 0.35", "Mo -0.32", "Mo -0.32", "Mo 0.31", "Mo 0.31", "Hf 0.09"], "Bader_charges_e": ["Hf +2.03"], "one_electron_levels_in_the_gap_eV": {"HSE06": ["0.67: up, empty, 57% on Mo, 34% on S, 9% on Hf", "1.98: up, empty, 75% on Mo, 25% on S", "0.56: down, empty, 63% on Mo, 30% on S, 8% on Hf", "0.81: down, empty, 54% on Mo, 36% on S, 10% on Hf", "2.13: down, empty, 77% on Mo, 22% on S"], "r²SCAN+rVV10 with spin–orbit coupling": ["0.17: empty", "0.25: empty", "0.36: empty", "1.60: empty"]}, "charge_correction_eV": 0.74, "nearest_atoms": ["Hf 0.00 0.00 0.00", "S 0.00 1.94 1.57", "S 0.00 1.94 -1.57", "S 1.69 -0.98 1.56", "S 1.69 -0.98 -1.56", "S -1.69 -0.98 1.56", "S -1.69 -0.98 -1.56", "Mo 1.65 -2.80 0.00", "Mo -1.65 -2.80 0.00", "Mo 3.24 -0.04 0.00", "Mo -3.24 -0.04 0.00", "Mo -1.60 2.82 0.00", "Mo 1.60 2.82 0.00"], "next_states_found": [{"higher_by_eV": {"HSE06": 0.02}, "net_spin_μB": 3, "structure": "One Hf lies on a site of Mo, with 6 S at 2.50 Å and 6 Mo at 3.25 Å."}]}, {"charge": 0, "method": "HSE06", "net_spin_μB": 0, "structure": "One Hf lies on a site of Mo, with 6 S at 2.49 (×4) and 2.51 (×2) Å and 6 Mo at 3.19 (×2), 3.24 (×2) and 3.26 (×2) Å.", "largest_moments_μB": ["Mo 0.36", "Mo -0.36", "Mo 0.27", "Mo -0.27", "Mo 0.08", "Mo -0.08"], "Bader_charges_e": ["Hf +2.01"], "one_electron_levels_in_the_gap_eV": {"HSE06": ["0.12: up, filled, 66% on Mo, 29% on S, 5% on Hf", "0.82: up, empty, 55% on Mo, 35% on S, 10% on Hf", "0.12: down, filled, 66% on Mo, 29% on S, 5% on Hf", "0.82: down, empty, 55% on Mo, 35% on S, 10% on Hf"], "r²SCAN+rVV10 with spin–orbit coupling": ["0.10 (×2): filled", "0.36 (×2): empty"]}, "nearest_atoms": ["Hf 0.00 0.00 0.00", "S -1.71 -0.99 1.55", "S -0.03 1.93 1.57", "S -0.03 1.93 -1.57", "S 1.66 -0.99 1.57", "S 1.66 -0.99 -1.57", "S -1.71 -0.99 -1.56", "Mo 3.19 -0.01 0.00", "Mo 1.58 2.77 0.00", "Mo -1.61 2.81 0.00", "Mo 1.63 -2.80 0.00", "Mo -3.26 -0.05 0.00", "Mo -1.67 -2.80 0.00"], "next_states_found": [{"higher_by_eV": {"HSE06": 0.02}, "net_spin_μB": 2, "structure": "One Hf lies on a site of Mo, with 6 S at 2.49 (×4) and 2.51 (×2) Å and 6 Mo at 3.18 (×2), 3.23 (×2) and 3.27 (×2) Å."}]}, {"charge": -1, "method": "HSE06", "net_spin_μB": 1, "structure": "One Hf lies on a site of Mo, with 6 S at 2.47 (×2) and 2.51 (×4) Å and 6 Mo at 3.17 (×2), 3.21 (×2) and 3.26 (×2) Å.", "largest_moments_μB": ["Mo 0.29", "Mo 0.29", "Hf 0.10", "Mo 0.07", "Mo 0.07"], "Bader_charges_e": ["Hf +1.98"], "one_electron_levels_in_the_gap_eV": {"HSE06": ["0.17 (×2): up, filled, 67% on Mo, 30% on S", "0.33: up, filled, 53% on Mo, 37% on S, 10% on Hf", "0.24: down, filled, 66% on Mo, 29% on S, 6% on Hf", "0.32: down, filled, 61% on Mo, 32% on S, 7% on Hf", "1.00: down, empty, 54% on Mo, 36% on S, 9% on Hf"], "r²SCAN+rVV10 with spin–orbit coupling": ["0.04: filled", "0.17 (×2): filled", "0.29 (×2): filled", "0.56: empty"]}, "charge_correction_eV": 0.77, "nearest_atoms": ["Hf 0.00 0.00 0.00", "S 1.64 -0.95 1.59", "S 1.64 -0.95 -1.59", "S -1.71 -0.94 -1.56", "S -0.04 1.96 -1.56", "S -0.04 1.96 1.57", "S -1.71 -0.94 1.57", "Mo 1.57 -2.76 0.00", "Mo 3.18 0.02 0.00", "Mo 1.57 2.80 0.00", "Mo -1.64 -2.76 0.00", "Mo -1.61 2.84 0.00", "Mo -3.26 -0.02 0.00"]}, {"charge": -2, "method": "HSE06", "net_spin_μB": 0, "structure": "One Hf lies on a site of Mo, with 6 S at 2.49 Å and 6 Mo at 3.20 Å.", "Bader_charges_e": ["Hf +1.96"], "one_electron_levels_in_the_gap_eV": {"HSE06": ["0.36 (×2): filled, 63% on Mo, 31% on S, 6% on Hf", "0.58: filled, 52% on Mo, 38% on S, 10% on Hf"], "r²SCAN+rVV10 with spin–orbit coupling": ["0.27 (×2): filled", "0.38 (×2): filled", "0.57 (×2): filled"]}, "charge_correction_eV": 3.09, "nearest_atoms": ["Hf 0.00 0.00 0.00", "S 0.00 1.92 1.59", "S 0.00 1.92 -1.59", "S 1.66 -0.96 1.59", "S 1.66 -0.96 -1.59", "S -1.66 -0.96 1.59", "S -1.66 -0.96 -1.59", "Mo -1.59 2.78 0.00", "Mo 1.61 -2.77 0.00", "Mo 3.20 -0.01 0.00", "Mo 1.59 2.78 0.00", "Mo -3.20 -0.01 0.00", "Mo -1.61 -2.77 0.00"]}], "run_times": ["r²SCAN+rVV10 single point in our DFT code (48 atoms): 16 s on 4 vCPUs (AMD EPYC).", "r²SCAN+rVV10 rough relaxations of the search, up to eight in turn, in our DFT code, 15 runs (48 atoms): 40 to 998 s each on 4 vCPUs (AMD EPYC, Intel Xeon).", "relaxations with a learned potential, and not DFT (48 atoms): 12 s on one shared H100.", "relaxations with the learned potential PET-MAD, and not DFT (48 atoms): 72 s on 16 vCPUs (AMD EPYC).", "r²SCAN+rVV10 single point in our DFT code, 7 runs (108 atoms): 22 to 57 s each on 16 vCPUs (AMD EPYC).", "r²SCAN+rVV10 relaxation in our DFT code, 8 runs (108 atoms): 34 to 159 s each on 16 vCPUs (AMD EPYC, Intel Xeon).", "HSE06 single point in our DFT code (108 atoms): 13 s on one H200.", "HSE06 relaxation in our DFT code, 6 runs (108 atoms): 10 to 20 s each on one H200.", "HSE06 relaxation in our DFT code, 2 runs (108 atoms): 14 to 20 s each on one H100.", "HSE06 relaxation in our DFT code, 2 runs (108 atoms): 242 to 960 s each on 16 vCPUs (AMD EPYC, Intel Xeon).", "HSE06 search for a lower electronic state in our DFT code (108 atoms): 146 s on one H100.", "r²SCAN+rVV10 search for a lower electronic state in our DFT code, 5 runs (108 atoms): 135 to 820 s each on 16 vCPUs (AMD EPYC).", "screened hybrid single point in our DFT code (108 atoms): 22 s on one H200.", "screened hybrid single point with a search for a lower electronic state in our DFT code, 3 runs (108 atoms): 74 to 96 s each on one H100.", "rev-vdW-DF2 single point in our DFT code (108 atoms): 21 s on 16 vCPUs (AMD EPYC).", "rev-vdW-DF2 relaxation with a search for a lower electronic state in our DFT code, 5 runs (108 atoms): 41 to 208 s each on 16 vCPUs (AMD EPYC, Intel Xeon).", "r²SCAN+rVV10 spin–orbit single point in our DFT code (108 atoms): 10 s on one H200.", "r²SCAN+rVV10 spin–orbit single point with a search for a lower electronic state in our DFT code, 3 runs (108 atoms): 15 to 35 s each on one H100.", "r²SCAN+rVV10 single point in our DFT code (243 atoms): 14 s on one H200.", "r²SCAN+rVV10 relaxation in our DFT code, 2 runs (243 atoms): 29 to 33 s each on one H100.", "HSE06 search for a lower electronic state in our DFT code, 4 runs (108 atoms): 29 to 34 s each on one H200.", "screened hybrid single point with a search for a lower electronic state in our DFT code, 2 runs (108 atoms): 36 to 67 s each on one H200.", "r²SCAN+rVV10 spin–orbit single point with a search for a lower electronic state in our DFT code, 2 runs (108 atoms): 31 to 35 s each on one H200.", "r²SCAN+rVV10 relaxation in our DFT code, 3 runs (243 atoms): 14 to 30 s each on one H200."]}